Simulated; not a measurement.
{"formula": "C11H18Cl3N3O3", "space_group": "Pc", "property": "spin–orbit splittings at the band edges", "method": {"name": "r²SCAN with spin–orbit coupling", "program": "dft", "known_error": "In our tests on 11 semiconductors with no atom heavier than tellurium, r²SCAN's split-off energies were typically 5% under the measured ones (in Carrier and Wei, arXiv:cond-mat/0403409), while its gaps are usually too narrow, and its spin splittings have had only one test against measurement (Sakano et al., arXiv:1205.3005)."}, "notes": ["The bands, and so the gap, were made self-consistent with spin–orbit coupling, with no atom moved.", "The remaining notes are on the crystal's structure and ground state.", "In a crystal of molecules, the gap in r²SCAN+rVV10 was typically 35 to 45% narrower than by G₀W₀ in our tests."], "values": {"r²SCAN_gap_without_the_coupling_eV": 4.58, "r²SCAN_gap_with_the_coupling_eV": 4.58, "valence_top_at": "Γ", "conduction_bottom_at": "Γ", "valence_spin_splitting_meV": 0, "valence_spin_splitting_coefficient_α_eV_Å": "under 0.05", "conduction_spin_splitting_meV": 0, "conduction_spin_splitting_coefficient_α_eV_Å": "under 0.05"}, "structure": {"cell": {"a": 7.76, "b": 11.132, "c": 9.4, "beta": 115.07}, "sites": [["C", "2a", 0, 0.0082, 0], ["C", "2a", 0.0318, 0.4805, 0.6049], ["C", "2a", 0.1983, 0.0329, 0.6074], ["C", "2a", 0.4219, 0.292, 0.6047], ["C", "2a", 0.5185, 0.3538, 0.0305], ["C", "2a", 0.5154, 0.073, 0.6241], ["C", "2a", 0.5289, 0.3683, 0.8737], ["C", "2a", 0.5198, 0.2069, 0.4084], ["C", "2a", 0.5544, 0.2002, 0.5804], ["C", "2a", 0.763, 0.2259, 0.691], ["C", "2a", 0.9418, 0.3586, 0.597], ["H", "2a", -0.0057, 0.051, 0.8941], ["H", "2a", 0.1819, 0.4675, 0.6341], ["H", "2a", 0.2762, 0.0024, 0.4295], ["H", "2a", 0.2751, 0.2754, 0.5212], ["H", "2a", 0.3471, 0.2277, 0.7825], ["H", "2a", 0.3705, 0.1898, 0.3313], ["H", "2a", 0.4607, 0.3817, 0.5815], ["H", "2a", 0.5426, 0.4399, 0.0902], ["H", "2a", 0.5519, 0.0687, 0.7498], ["H", "2a", 0.5551, 0.2962, 0.3802], ["H", "2a", 0.6053, 0.009, 0.5983], ["H", "2a", 0.6069, 0.1414, 0.3817], ["H", "2a", 0.629, 0.2918, 0.1045], ["H", "2a", 0.7813, 0.2182, 0.8125], ["H", "2a", 0.8096, 0.4121, 0.7335], ["H", "2a", 0.8543, 0.1592, 0.6716], ["H", "2a", 0.9068, 0.0701, 0.4706], ["H", "2a", 0.9635, 0.4772, -0.0095], ["O", "2a", 0.2385, 0.0653, 0.744], ["O", "2a", 0.6327, 0.4471, 0.8596], ["O", "2a", 0.9743, 0.2792, 0.5202], ["N", "2a", 0.3198, 0.0343, 0.5413], ["N", "2a", 0.4271, 0.291, 0.7606], ["N", "2a", 0.832, 0.3429, 0.6734], ["Cl", "2a", 0.295, 0.2962, 0.0153], ["Cl", "2a", 0.9188, 0.1146, 0.101], ["Cl", "2a", 1.0157, 0.4166, 0.2451]], "relaxed_in": "r²SCAN+rVV10", "starting_structure": "a measured one from the Crystallography Open Database"}, "ground_state": {"method": "r²SCAN+rVV10", "program": "dft", "energy_above_hull_meV_per_atom": 241, "magnetic_order": "none"}, "notes_on_the_results": {"notes": ["Without the coupling, neither edge is a threefold level that lies clear of the other bands, so no split-off energy is given.", "Spins at the valence edge: the band's two branches lie within 1 meV of each other. Near Γ they have no splitting that is linear in k, or one with a coefficient under 0.05 eV Å. The fit gives about 0.006, which is too small to be resolved here.", "Spins at the conduction edge: the band's two branches lie within 1 meV of each other. Near Γ they have no splitting that is linear in k, or one with a coefficient under 0.05 eV Å.", "The remaining notes are on the crystal's structure and ground state.", "Its volume ends 5% smaller than in the measured structure from which it began. The calculation leaves out thermal and zero-point expansion."]}, "run_times": {"this_property": ["r²SCAN single point, 2 runs (76 atoms): 12 s (20 k-points) and 31 s (60 k-points) on 16 vCPUs (AMD EPYC).", "r²SCAN single point with band energies, 2 runs (76 atoms, 20 k-points): 29 s (bands at 5 k-points) and 52 s (bands at 68 k-points) on 16 vCPUs.", "r²SCAN+SOC single point with band energies (76 atoms, 20 k-points, with a search for the band edges over many further k-points): 3.3 min on 16 vCPUs (AMD EPYC).", "Together these used 86 vCPU-minutes."]}}